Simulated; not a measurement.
{"formula": "Ba2Co(PO4)2", "space_group": "P2_1/c", "property": "Bader charges", "method": {"name": "r²SCAN+U (U = 2.3 eV on Co), with Bader's analysis of the density", "program": "our DFT code", "known_error": "In our tests on over 100 crystals, our DFT code's and VASP's mean charges of an element differed by 0.01 e in the median, and by about 0.3 e at most, in perchlorates, where our DFT code's match a calculation with all the electrons."}, "notes": ["A Bader charge is not an oxidation state: in a salt it's usually smaller, and in an alloy it also counts how the atoms share the space.", "Our own script averages the atoms' charges, and gives any maximum of the density on a bond between two like atoms of a non-metal or metalloid to those atoms.", "The remaining notes are on the crystal's structure and ground state.", "In our tests on oxides, the gap in r²SCAN with a U missed measured ones by 0.5 eV on average, and was about as often too wide as too narrow.", "r²SCAN+U can choose the wrong magnetic order, or give one to a crystal that really has none."], "structure": {"cell": {"a": 5.304, "b": 8.902, "c": 16.972, "beta": 107.28}, "sites": [["Ba", "4e", 0.0254, 0.1559, 0.2697], ["Ba", "4e", 0.1877, 0.7024, 0.9808], ["Co", "4e", 0.4062, 0.0139, 0.1354], ["P", "4e", 0.1861, 0.0918, 0.9229], ["P", "4e", 0.4187, 0.1106, 0.666], ["O", "4e", 0.1028, 0.6373, 0.6242], ["O", "4e", 0.2229, 0.0963, 0.0151], ["O", "4e", 0.2405, 0.5643, 0.391], ["O", "4e", 0.2452, 0.0307, 0.5879], ["O", "4e", 0.2896, 0.6133, 0.8332], ["O", "4e", 0.3122, 0.2275, 0.1688], ["O", "4e", 0.375, 0.202, 0.8987], ["O", "4e", 0.3913, 0.0266, 0.743]], "relaxed_in": "r²SCAN+U (U = 2.3 eV on Co)", "starting_structure": "a measured one from the Crystallography Open Database"}, "values": {"mean_charges_e": {"Ba": 1.68, "Co": 1.47, "P": 3.86, "O": -1.57}, "mean_basin_volumes_Å3": {"Ba": 25.0, "Co": 9.6, "P": 2.8, "O": 15.7}}, "ground_state": {"method": "r²SCAN+U", "program": "our DFT code", "energy_above_hull_meV_per_atom": 11, "magnetic_order": "antiferromagnetic"}, "run_times": {"this_property": ["Our DFT code, r²SCAN+U single point with Bader charges (104 atoms, 32 k-points, spin-polarised): 13 min on 16 vCPUs (AMD EPYC)."]}}